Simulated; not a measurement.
{"formula": "AgGaGeSe4", "space_group": "I-4", "property": "band gap under pressure", "method": {"name": "r²SCAN+rVV10, from cells of slightly less and more volume with the shape and atoms relaxed, at 0 K", "program": "dft", "known_error": "In our tests of r²SCAN on nine mostly stiff crystals without moments, the gap's dE/d ln V was on average 1.0 eV from the measured one and its dE/dP 7 meV per GPa, though a soft crystal's error per GPa can be many times that."}, "notes": ["The remaining notes are on the crystal's structure and ground state.", "r²SCAN+rVV10 puts Cu's and Ag's filled d levels too high, so such a compound's gap is typically 0.6 to 1.1 eV too narrow, and can close."], "caution": "Some of these results are doubtful; see the notes after them.", "values": {"gap_slope_with_pressure_meV_per_GPa": 27.7, "gap_slope_with_log_volume_eV": -1.03, "least_direct_gap_slope_with_log_volume_eV": null, "hydrostatic_bulk_modulus_GPa": 37.1}, "structure": {"cell": {"a": 5.887, "c": 10.25}, "sites": [["Ag", "2a", 0, 0, 0], ["Ga", "2b", 0, 0, 0.5], ["Ge", "2c", 0, 0.5, 0.25], ["Se", "8g", 0.2343, 0.2349, 0.3615]], "relaxed_in": "r²SCAN+rVV10", "starting_structure": "a calculated one from the Alexandria database"}, "ground_state": {"method": "r²SCAN+rVV10", "program": "dft", "energy_above_hull_meV_per_atom": 8, "band_gap_eV": 1.65, "magnetic_order": "none"}, "notes_on_the_results": {"notes": ["With 2% less and more volume (steps of 0.02 in ln V), and the shape and atoms relaxed, the pressure changes by +0.78 and −0.71 GPa, which is a bulk modulus of 37.1 GPa. Each 1% of volume changes a by 0.42% and c by 0.15%.", "The r²SCAN+rVV10 gap changes by +17 meV when squeezed and by −24 meV when stretched, so dE/d ln V is −1.03 eV and dE/dP is 27.7 meV per GPa.", "The least direct gap changes by −30 meV when squeezed and by +20 meV when stretched. Those make no single slope. The squeezed side alone gives a dE/d ln V of 1.49 eV and the stretched side 1.02, and neither counts as a result.", "The remaining notes are on the crystal's structure and ground state.", "The crystal lies 8 meV per atom above another structure of this formula, one from our own calculations in space group I-4 too but with its atoms arranged differently."]}, "run_times": {"this_property": ["r²SCAN+rVV10 relaxation in a fixed cell, 5 runs (7 atoms, 245 k-points): from 6 s (2 steps) to 17 s (4 steps) on 16 vCPUs, summing to 60 s.", "r²SCAN+rVV10 single point with band energies, 3 runs (7 atoms, 4×4×4 k-mesh): from 7 s (bands at 45 k-points) to 8 s (bands at 46 k-points) on 4 vCPUs (AMD EPYC), summing to 23 s.", "Together these used 18 vCPU-minutes."]}}